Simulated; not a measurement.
{"formula": "ScAlN2", "space_group": "Pmc2_1", "property": "a calculation that gave no result", "of": {"calculation": "a search for hops in a learned potential", "settings": {"ion": "N", "by": "interstitial"}}, "method": {"name": "a search for hops in a learned potential, for the crystal as relaxed in r²SCAN", "program": "UPET 0.3.1, and the DFT code"}, "notes": ["The remaining notes are on the crystal's structure and ground state.", "The gap in r²SCAN is typically 20 to 30% too narrow, by our tests."], "caution": "Some of these results are doubtful; see the notes after them.", "structure": {"cell": {"a": 3.323, "b": 5.904, "c": 4.952}, "sites": [["Sc", "2a", 0, 0.1755, 0], ["Al", "2b", 0.5, 0.3403, 0.4814], ["N", "2a", 0, 0.1831, 0.5643], ["N", "2b", 0.5, 0.3594, 0.1015]], "relaxed_in": "r²SCAN", "starting_structure": "an ordered model of a disordered alloy, made by putting other elements into a structure from the Materials Project or the Crystallography Open Database and relaxing it with the learned potential PET-OMat"}, "ground_state": {"method": "r²SCAN", "program": "dft", "energy_above_hull_meV_per_atom": 197, "magnetic_order": "none"}, "notes_on_the_results": {"notes": ["No barrier is given for interstitial N, since the learned potential PET-MAD lets the extra N bond to another, as a neutral atom would and an ion wouldn't, so it may have missed the ion's own hops. So DFT had no sound path to calculate. The search ran in the learned potential PET-MAD, in a supercell of 64 atoms that repeats every 9.9 Å, with the crystal's lattice held. The interstitial and its saddles were then relaxed again in a cell of 256 atoms (15.4 Å), whose energies are given. The potential has no notion of charge. The interstitial can rest in several forms. Form A is a pair of N atoms 1.41 Å apart that share one N1 site. Form B, which is 1.14 eV higher, is at (0.50, 0.61, 0.45), with 1 Al at 1.84 Å, 2 Sc at 2.15 Å and 1 N at 1.36 Å. Form C, which is 1.55 eV higher, is at (0.50, 0.73, 0.39), with 1 Al at 1.91 Å, 2 Sc at 1.95 Å and 1 N at 1.40 Å. Form D, which is 1.97 eV higher, is at (0.50, 0.14, 0.18), with 1 Al at 2.00 Å, 2 Sc at 2.01 Å and 1 N at 1.43 Å. Energies are counted from the interstitial's lowest form. The interstitial's lowest hops are one from form A to form B, in which 3 atoms move together, by 2.89, 0.77 and 0.76 Å, with its saddle at 1.14 eV; one from form B to form D, in which 2 atoms move together, by 1.37 and 0.76 Å, at 1.98 eV; one from form A to form A, in which 3 atoms move together, by 1.91, 0.77 and 0.77 Å, at 2.26 eV. Of 23 candidate hops, 3 were followed to a saddle. As the potential relaxes them, without DFT, the hops that it followed to a saddle cross the crystal along a at 1.14 eV. That figure doesn't count as a value. Every barrier, place, length and energy here, but the perfect crystal's, comes from structures that the learned potential relaxed and DFT didn't. In the supercell the potential has 1.04 eV for the saddle that limits its own easiest path, and on the same structures, with no atom moved, a second potential, PET-OMat, has 1.05 eV.", "In hindsight, the atoms don't move in step in the hop whose moves are 1.91, 0.77 and 0.77 Å, though they're said to move together. At the top of its path, at least one of them has under a third of the fastest one's pace, for the length of its move.", "The remaining notes are on the crystal's structure and ground state.", "Another structure of this formula, one from the Materials Project in space group Pna2_1, lies 20 meV per atom below the crystal."]}, "run_times": {"this_calculation": ["The learned potential PET-MAD, relaxations and nudged elastic bands for an interstitial's hops (65 atoms, at least 3 paths, minima and saddles relaxed again with 257 atoms): 2.0 h on 16 vCPUs (Intel Xeon)."]}}